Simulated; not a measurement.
{"formula": "Sb2O5", "space_group": "C2/c", "property": "relaxed structure and ground state", "method": {"name": "rev-vdW-DF2", "program": "VASP 6.6.1", "in_general": "The crystal is relaxed with density functional theory in VASP, a plane-wave PAW code, using rev-vdW-DF2, a nonlocal van der Waals functional, with spin. DFT starts from a learned potential's guess (PET-MAD or PET-OMat) where that lies near the starting structure, and from the starting structure too where the guess goes far. A few collinear magnetic orders are tried wherever a moment survives, and the relaxation keeps the starting symmetry unless such an order lowers it. All this is at 0 K, for perfectly ordered crystals, without zero-point energy, spin–orbit coupling or a Hubbard U. VASP gives the energies, forces and stresses, and our own optimiser moves the atoms and the cell, with the stress corrected for the finite cutoff.", "caveats": ["This is the usual monoclinic Sb₂O₅. An early report has it as cubic."]}, "values": {"volume_Å3_per_atom": 11.83, "density_g_per_cm3": 6.49, "formation_energy_eV_per_atom": -1.324, "band_gap_eV": 0.58, "least_direct_gap_eV": 0.66, "magnetic_order": "none"}, "structure": {"cell": {"a": 12.801, "b": 4.856, "c": 5.486, "beta": 103.71}, "sites": [["Sb", "8f", 0.1377, 0.2395, 0.2797], ["O", "4e", 0, 0.4238, 0.25], ["O", "8f", 0.1006, 0.0897, 0.9453], ["O", "8f", 0.2024, 0.419, 0.6243]], "relaxed_in": "rev-vdW-DF2", "starting_structure": "a measured one from the Crystallography Open Database", "before_relaxation": {"space_group": "C2/c", "cell": {"a": 12.646, "b": 4.782, "c": 5.425, "beta": 103.91}, "sites": [["Sb", "8f", 0.1378, 0.2409, 0.2798], ["O", "4e", 0, 0.4194, 0.25], ["O", "8f", 0.1029, 0.0853, 0.949], ["O", "8f", 0.2029, 0.4201, 0.6248]]}}, "measured": ["Measured at an unlisted temperature: a = 12.646 Å, b = 4.782 Å, c = 5.425 Å and β = 103.91° (Jansen, Acta Crystallographica B, 1979; COD 9011205). The relaxed volume is 4.0% larger. In the measured cell, the relaxed fractional coordinates put every atom within 0.04 Å of its measured place."], "notes_on_the_results": {"notes": ["Relaxed Sb₂O₅: space group C2/c, 14 atoms in the primitive cell, 11.83 Å³ per atom, 6.49 g/cm³", "Neighbours: Sb has 6 O at 1.93 to 2.13 Å [SbO₆ octahedron, uneven bonds, angles 77 to 96°]. O1 has 2 Sb at 1.95 Å (125° apart). O2 has 2 Sb at 1.93 and 1.95 Å (136° apart). O3 has 3 Sb (1 at 2.07, 1 at 2.12 and 1 at 2.13 Å). The shortest Sb–Sb distance is 3.29 Å.", "Formation energy: −1.324 eV per atom, from rhombohedral Sb (space group R-3m) and O₂ molecules.", "Magnetism: no moments survive from a start with parallel spins.", "Band gap (rev-vdW-DF2): 0.58 eV, indirect, from a point near k = (0.25, 0, −0.17) to Γ. At their nearest, the two edges' k-points lie 0.21 Å⁻¹ apart. The least direct gap is 0.66 eV, at Γ. Here k is in the reciprocal axes of the conventional cell."]}, "run_times": {"this_calculation": ["VASP, rev-vdW-DF2 single point, 2 runs (14 atoms): 72 s (36 k-points, spin-polarised, light settings) and 2.0 min (120 k-points) on 16 vCPUs (AMD EPYC).", "The learned potential PET-OMat, finite-difference Hessian to precondition DFT's relaxation (14 atoms): 15 s on 4 vCPUs (AMD EPYC).", "VASP, rev-vdW-DF2 relaxation (14 atoms, 60 k-points, 3 steps): 3.4 min on 16 vCPUs (Intel Xeon).", "VASP, rev-vdW-DF2 single point with band energies (14 atoms, 120 k-points, bands at 233 k-points): 8.7 min on 16 vCPUs (Intel Xeon).", "Together these used 4.1 vCPU-hours."]}}